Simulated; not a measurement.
{"formula": "Rb2KNpCl8", "space_group": "P2/m", "property": "effective masses", "method": {"name": "r²SCAN+rVV10 without spin–orbit coupling or phonons, as the bare bands' conductivity masses, averaged over each edge's carriers at 300 K", "program": "The DFT code and BoltzTraP2 26.3.1"}, "notes": ["A carrier's mass is the harmonic mean over directions.", "The distance to the next band is the least at one k-point, among the states within 0.1 eV of the edge.", "The moments are held in their order, which a real crystal may have lost at 300 K. Another order, even of nearly the same energy, can halve or double a heavy mass.", "Values are capped at 50 mₑ. A heavier mass is only rough, and the interpolation's noise can make it far too light.", "In reality an actinide's 5f bands are much changed by spin–orbit coupling and by correlation, which are left out, so the figures for any edge that is made of them are only a rough guide.", "The remaining notes are on the crystal's structure and ground state.", "A partly filled 5f shell has several states in r²SCAN, and a calculation can end in one that is up to 0.1 eV per atom above the lowest, with another gap and another ranking of the magnetic orders.", "The ground state's moments on neptunium are the spins alone, without the orbital moments that spin–orbit coupling brings. The real moments on neptunium, and their order, may be quite different, or they may vanish.", "r²SCAN puts the filled 5f levels of neptunium too high and the empty ones too low, so the real gap may be much wider than r²SCAN's, as it was by 1.5 to 2 eV in our tests of three dioxides.", "The ground state's band edges weren't searched for again with spin–orbit coupling, so its gap with that may be too wide. The ground state's two gaps alone don't show whether spin–orbit coupling has inverted the bands.", "With spin–orbit coupling a gap in r²SCAN+rVV10 is usually too narrow, unless the bands are inverted, so it needn't be nearer the real one than the gap without.", "r²SCAN+rVV10 can choose the wrong magnetic order, or give one to a crystal that really has none."], "caution": "Some of these results are doubtful; see the notes after them.", "values": {"electron_mass_mₑ": "over 50", "electron_masses_by_direction_mₑ": {"along c": 26, "normal to the bc plane": "over 50", "along b": "over 50"}, "electron_density_of_states_mass_mₑ": 17, "effective_density_of_conduction_states_at_300_K_per_cm3": 1.7e+21, "distance_to_the_next_conduction_band_of_its_spin_eV": 1.27, "hole_mass_mₑ": "over 50", "hole_masses_by_direction_mₑ": {"along a": "over 50", "along b": "over 50", "normal to the ab plane": "over 50"}, "hole_density_of_states_mass_mₑ": 20, "effective_density_of_valence_states_at_300_K_per_cm3": 2.3e+21, "distance_to_the_next_valence_band_of_its_spin_eV": 0.02}, "structure": {"cell": {"a": 5.979, "b": 9.494, "c": 7.064, "beta": 99.67}, "sites": [["Rb", "2i", 0, 0.2529, 0], ["K", "1g", 0.5, 0, 0.5], ["Np", "1h", 0.5, 0.5, 0.5], ["Cl", "2m", -0.0064, 0, 0.3155], ["Cl", "2n", 0.0953, 0.5, 0.2974], ["Cl", "4o", 0.4271, 0.2935, 0.7317]], "relaxed_in": "r²SCAN+rVV10", "starting_structure": "a calculated one from the Alexandria database"}, "ground_state": {"method": "r²SCAN+rVV10", "program": "dft", "energy_above_hull_meV_per_atom": 106, "magnetic_order": "antiferromagnetic"}, "notes_on_the_results": {"notes": ["Electrons: 26.2 mₑ along c, 13000 normal to the bc plane and 56000 along b, with a harmonic mean of 79. Their density-of-states mass, with all bands and valleys, is 16.8 mₑ. At the edge's own wavevector, the next band of its spin lies 1.33 eV higher. Among the states within 0.1 eV of the edge, that vertical distance falls to about 1.27 eV.", "Holes: 56 mₑ along a, 260 along b and 2100 normal to the ab plane, with a harmonic mean of 140. Their density-of-states mass, with all bands and valleys, is 20.0 mₑ. At the edge's own wavevector, the next band of its spin lies 0.02 eV lower. Among the states within 0.1 eV of the edge, that vertical distance is no smaller.", "The gap of these bands, 0.49 eV, is well under HSE06's, 2.04, so their edges may be other states than the real ones, or have other shapes.", "The magnetic cell is twice as large as the crystal's primitive cell. That folds the bands, so the next band can be the same one, brought from another wavevector.", "The remaining notes are on the crystal's structure and ground state.", "The crystal's relaxation moved far from the starting structure."], "on_the_method": {"known_error": "We have no test on magnets or on bands as narrow as its electrons' and holes', whose masses depend strongly on the functional, and whose real carriers often hop as small polarons."}}, "run_times": {"this_property": ["r²SCAN+rVV10 single point with band energies, 5 runs (24 atoms, 60 k-points, spin-polarised): from 92 s (bands at 1 k-point) to 5.1 min (bands at 320 k-points) on 16 vCPUs (Intel Xeon), summing to 15 min.", "BoltzTraP2, band interpolation and Boltzmann transport (24 atoms, 8 bands, 26 irreducible k-points): 4 s on 4 vCPUs (AMD EPYC).", "Together these used 4.0 vCPU-hours."]}}